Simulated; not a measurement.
{"formula": "LuPt3", "space_group": "Pm-3m", "property": "relaxed structure and ground state", "method": {"name": "MS2", "program": "VASP 6.6.1", "in_general": "The crystal is relaxed with density functional theory in VASP, a plane-wave PAW code, using MS2, a meta-GGA functional, with spin. DFT starts from a learned potential's guess (PET-MAD or PET-OMat) where that lies near the starting structure, and from the starting structure too where the guess goes far. A few collinear magnetic orders are tried wherever a moment survives, and the relaxation keeps the starting symmetry unless such an order lowers it. All this is at 0 K, for perfectly ordered crystals, without zero-point energy, spin–orbit coupling, a Hubbard U or long-range dispersion forces. VASP gives the energies, forces and stresses, and our own optimiser moves the atoms and the cell, with the stress corrected for the finite cutoff. In our tests, runs on one structure settled in states up to 0.17 eV per atom apart, and volumes were up to 8% too small."}, "values": {"volume_Å3_per_atom": 16.24, "density_g_per_cm3": 19.43, "formation_energy_eV_per_atom": -1.024, "band_gap_eV": 0.0, "magnetic_order": "none"}, "structure": {"cell": {"a": 4.02}, "sites": [["Lu", "1a", 0, 0, 0], ["Pt", "3c", 0, 0.5, 0.5]], "relaxed_in": "MS2", "starting_structure": "a measured one from the Crystallography Open Database", "before_relaxation": {"space_group": "Pm-3m", "cell": {"a": 4.027}, "sites": [["Lu", "1a", 0, 0, 0], ["Pt", "3c", 0, 0.5, 0.5]]}}, "measured": ["Measured at an unlisted temperature: a = 4.027 Å (Erdmann and Keller, Journal of Solid State Chemistry 7, 40, 1973; COD 1523563). The relaxed volume is 0.5% smaller."], "notes_on_the_results": {"notes": ["Relaxed LuPt₃: space group Pm-3m, 4 atoms in the primitive cell, 16.24 Å³ per atom, 19.43 g/cm³", "Neighbours: Lu has 12 Pt at 2.84 Å [cuboctahedron]. Pt has 4 Lu at 2.84 Å and 8 Pt at 2.84 Å [cuboctahedron].", "Formation energy: −1.024 eV per atom, from hcp Lu (space group P6_3/mmc) and fcc Pt (space group Fm-3m).", "Magnetism: no moments. No lower state came from starting with parallel spins.", "Band gap (MS2): none, so it is a metal. The density of states at the Fermi level, averaged over about 0.1 eV, is 0.70 per eV per atom."]}, "run_times": {"this_calculation": ["VASP, MS2 single point, 3 runs (4 atoms, light settings): from 67 s (500 k-points) to 3.2 min (500 k-points, spin-polarised) on 4 vCPUs (AMD EPYC), summing to 5.8 min.", "The learned potential PET-OMat, finite-difference Hessian to precondition DFT's relaxation, 2 runs (4 atoms): 8 to 10 s each on 4 vCPUs (AMD EPYC).", "VASP, MS2 relaxation (4 atoms, 500 k-points, 3 steps): 4.9 min on 4 vCPUs (AMD EPYC).", "VASP, MS2 relaxation (4 atoms, 13×13×13 k-mesh, 3 steps): 7.6 min on 16 vCPUs (AMD EPYC).", "VASP, MS2 single point with band energies (4 atoms, 686 k-points, bands at 100 k-points): 5.1 min on 4 vCPUs (AMD EPYC).", "Together these used 3.1 vCPU-hours."]}}